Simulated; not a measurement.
{"formula": "Ba4Mn3ScO12", "space_group": "R-3m", "property": "lattice thermal conductivity", "of": {"temperature_K": 600}, "method": {"name": "the phonons' Boltzmann equation with three-phonon, four-phonon and isotope scattering but none by electrons or spins, and wave-like tunnelling between branches, on forces from r²SCAN+U", "program": "The DFT code, phono3py 4.13 and FourPhonon 1.3, with our own scripts for the force constants", "known_error": "In our test on six metals, against the lattice's part in published calculations that have the electrons' scattering, three came within 15% and three were about 2 to 4 times too high, and four carbides and nitrides that we checked for their high values were 4 to 9 times too high."}, "notes": ["The crystal is taken as perfectly ordered, and any mixing of its elements on one kind of site, as in a solid solution, would usually lower the conductivity, and greatly if their masses differ widely.", "The conductivity is a mean over directions, for the perfect lattice as it is at 0 K, whether or not that survives to this temperature.", "The force constants were fitted to the forces in 36 randomly displaced supercells, without the long-range forces of Born charges, which need a gap.", "The strongest bonds set the cubic forces' share, which says little of a loosely held atom.", "The carriers' medians are weighted by the heat that each mode carries, and that of the free path needn't be the product of the other two. These medians follow whichever modes still carry the heat, so more scattering can raise them.", "Branches are counted from the lowest at each wavevector.", "The phonons' mesh has 441 wavevectors, and a listed mode's share of the heat is that of all its equivalent wavevectors together. The modes nearest Γ also stand for the longer waves that the mesh misses, so their shares, and those of the lowest frequencies, depend on the mesh.", "Tunnelling between branches is in the conductivity, and is left out of the shares of the heat and of the medians.", "An element's sites are numbered in the order in which the structure lists them.", "The heat capacity and the diffusivity too are the vibrations' alone.", "The supercells' electrons are smeared by 0.2 eV, which weakens any anomaly that comes from the Fermi surface.", "Wavevectors q are in the reciprocal axes of the conventional cell.", "The remaining notes are on the crystal's structure and ground state.", "r²SCAN+U can choose the wrong magnetic order, or give one to a crystal that really has none."], "caution": "Some of these results are doubtful; see the notes after them.", "values": {"conductivity_W_per_m_K": 2.2, "conductivity_by_axis_W_per_m_K": {"a": 2.0, "b": 2.0, "c": 2.5}, "isotopically_pure_conductivity_W_per_m_K": 2.2, "conductivity_in_100_nm_grains_W_per_m_K": 1.8, "conductivity_by_axis_within_one_100_nm_grain_W_per_m_K": {"a": 1.7, "b": 1.7, "c": 2.1}, "frequency_below_which_heat_is_carried_in_100_nm_grains_cm-1": {"50%": 62, "90%": 243}, "percent_of_heat_by_the_lowest_three_branches_in_100_nm_grains": 61, "lattice_thermal_diffusivity_mm2_per_s": 0.74, "isochoric_heat_capacity_MJ_per_m3_K": 2.94, "heat_carriers": {"median_free_path_nm": 16, "median_speed_km_per_s": 2.8, "median_lifetime_ps": 5.7, "percent_of_heat_capacity_that_carries_half_the_heat": 0.57}, "frequency_below_which_heat_is_carried_cm-1": {"50%": 57, "90%": 220}, "percent_of_heat_by_frequency_cm-1": {"0 to 50": 33, "50 to 100": 42, "100 to 150": 5, "150 to 200": 8, "200 to 250": 4, "250 to 300": 2, "300 to 350": 1, "over 350": 4}, "percent_of_heat_by_branch": {"1": 23, "2": 21, "3": 24, "4": 2, "5": 2, "6": 2, "7 to 60": 26}, "modes_that_carry_the_most_heat": [{"branch": 3, "at": "q = (1/7, 0, 0)", "equivalent_wavevectors": 6, "frequency_cm-1": 54, "speed_km_per_s": 4.8, "lifetime_ps": 9.4, "percent_of_heat": 5.8}, {"branch": 3, "at": "q = (0, 0, 1/3)", "equivalent_wavevectors": 2, "frequency_cm-1": 26, "speed_km_per_s": 6.3, "lifetime_ps": 40, "percent_of_heat": 4.6}, {"branch": 3, "at": "q = (1/7, 0, 1/3)", "equivalent_wavevectors": 6, "frequency_cm-1": 57, "speed_km_per_s": 4.7, "lifetime_ps": 8.7, "percent_of_heat": 4.3}, {"branch": 1, "at": "q = (0, 1/7, 1/3)", "equivalent_wavevectors": 6, "frequency_cm-1": 32, "speed_km_per_s": 3.6, "lifetime_ps": 12, "percent_of_heat": 3.6}, {"branch": 3, "at": "q = (0, 1/7, 1/3)", "equivalent_wavevectors": 6, "frequency_cm-1": 57, "speed_km_per_s": 4.7, "lifetime_ps": 7.1, "percent_of_heat": 3.5}, {"branch": 1, "at": "q = (1/7, 0, 1/3)", "equivalent_wavevectors": 6, "frequency_cm-1": 32, "speed_km_per_s": 3.7, "lifetime_ps": 10, "percent_of_heat": 3.2}, {"branch": 2, "at": "q = (1/7, 0, 0)", "equivalent_wavevectors": 6, "frequency_cm-1": 32, "speed_km_per_s": 3.2, "lifetime_ps": 11, "percent_of_heat": 2.9}, {"branch": 2, "at": "q = (0, 1/7, 1/3)", "equivalent_wavevectors": 6, "frequency_cm-1": 34, "speed_km_per_s": 3.2, "lifetime_ps": 10, "percent_of_heat": 2.4}], "heat_capacity_weighted_anharmonic_linewidth_percent_of_frequency": 3.8, "cubic_forces_at_classical_thermal_displacements_percent_of_harmonic": 24, "four_phonon_percent_of_heat_carrying_phonons_scattering": 11, "tunnelling_percent_of_conductivity": 19}, "structure": {"cell": {"a": 5.736, "c": 27.969}, "sites": [["Ba", "6c", 0, 0, 0.2138], ["Ba", "6c", 0, 0, 0.3713], ["Mn", "3a", 0, 0, 0], ["Mn", "6c", 0, 0, 0.0903], ["Sc", "3b", 0, 0, 0.5], ["O", "18h", 0.1467, 0.8533, 0.9568], ["O", "18h", 0.1592, 0.8408, 0.1246]], "relaxed_in": "r²SCAN+U (U = 1.7 eV on Mn)", "starting_structure": "a guess, made by putting other elements into another crystal's structure, and relaxing or resizing it with learned potentials"}, "ground_state": {"method": "r²SCAN+U", "program": "dft", "energy_above_hull_meV_per_atom": 0, "magnetic_order": "antiferromagnetic", "kind_of_order_is_decided_in_this_method": false}, "notes_on_the_results": {"notes": ["The forces are those of the antiferromagnetic state that was calculated, at 0 K. Its spins or orbitals then have less symmetry than the crystal, so the fit averages the force constants over their domains, and misses the harmonic forces by 3.6%. Heat that the spins carry is left out, and so is their scattering of phonons. That scattering would lower the lattice's part, above all where the spins are disordered.", "In r²SCAN+U the crystal has no gap, or one of under 0.1 eV. Heat that electrons carry, which is most of a good metal's, is left out, and so is their scattering of phonons. In our test, InAs, InSb and black phosphorus, whose calculated gaps are under 0.1 eV, came within 13% of their measured conductivities. Cu, TiC and θ-TaN came within 15% of the lattice's part in published calculations that have that scattering, but W was 4 times as high. Al was about 2 to 3.5 times as high as published even without it. TiN, HfN, TaC and NbC, which were checked for their high values, were 4 to 9 times as high as published lattice parts.", "The conductivity would be 10% higher without four-phonon scattering, and unchanged in the relaxation-time approximation.", "Our own correction for the longest sound waves, which phono3py's mesh samples poorly, gives 10% of the conductivity.", "The grains' walls are taken to scatter every phonon. The conductivity in grains includes 0.42 W/(m K) of tunnelling, which was calculated again with the walls' scattering added to the modes' widths. The values by axis within one grain include tunnelling.", "Tunnelling isn't calculated again for the mean values without four-phonon scattering and with one isotope of each element, but is held at 0.42 W/(m K).", "By the fitted force constants, the lowest optical mode at Γ is 89 cm⁻¹, moving the atoms mostly perpendicular to c, with 73% of its kinetic energy on Ba (44% on Ba1 and 29% on Ba2) and 19% on O (16% on O2); and the lowest mode of the waves that double the cell, at q = (0, 0, 3/2), is 46 cm⁻¹, moving the atoms mostly perpendicular to c, with 55% of its kinetic energy on Ba (49% on Ba1), 23% on O (18% on O2) and 14% on Mn (14% on Mn2). A mode can be low because its atoms are heavy, so these shares needn't show which atom is held most loosely.", "A separate calculation of its harmonic spectrum, by frozen waves, found no imaginary mode at its own wavevectors.", "The remaining notes are on the crystal's structure and ground state.", "The magnetic order is undecided, since the lowest states are too close to rank with confidence.", "In its magnetic order, a distortion strains the crystal by up to 0.7% and shifts atoms by up to 0.02 Å, which is averaged out in the structure that is given.", "The ground state's Fermi level lies less than 0.1 eV below a gap of about 2.6 eV, with 2 holes between them for every 40 atoms. A functional without exact exchange, or a high symmetry, can spread out a carrier that the real crystal traps.", "The crystal comes out as a metal with its U, which suits insulators: a U favours moments, and an order of charges or orbitals that would open a gap can be missed."]}, "run_times": {"this_property": ["Drawing of randomly displaced supercells: 2 s on 4 vCPUs (AMD EPYC).", "r²SCAN+U single point, 39 runs (spin-polarised): from 3.5 min (120 atoms, 18 k-points) to 40 min (200 atoms, 12 k-points) on 16 vCPUs (AMD EPYC), summing to 8.8 h.", "r²SCAN+U single point (200 atoms, 12 k-points, spin-polarised): 27 min on 32 vCPUs (AMD EPYC).", "phono3py and FourPhonon, phonon Boltzmann transport with three-phonon scattering and randomly sampled four-phonon processes, after a fit of force constants to given forces (20 atoms, 441 three-phonon q-points): 7.8 min on 16 vCPUs (AMD EPYC).", "Together these used 156 vCPU-hours."]}}